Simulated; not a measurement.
{"formula": "BaZn2(AsO4)2", "space_group": "R-3", "property": "Bader charges", "method": {"name": "r²SCAN, with Bader's analysis of the density", "program": "our DFT code", "known_error": "In our tests on over 100 crystals, our DFT code's and VASP's mean charges of an element differed by 0.01 e in the median, and by about 0.3 e at most, in perchlorates, where our DFT code's match a calculation with all the electrons."}, "notes": ["A Bader charge is not an oxidation state: in a salt it's usually smaller, and in an alloy it also counts how the atoms share the space.", "Our own script averages the atoms' charges, and gives any maximum of the density on a bond between two like atoms of a non-metal or metalloid to those atoms.", "The remaining notes are on the crystal's structure and ground state.", "The gap in r²SCAN is typically 20 to 30% too narrow, by our tests."], "values": {"mean_charges_e": {"Ba": 1.7, "Zn": 1.42, "As": 2.77, "O": -1.26}, "mean_basin_volumes_Å3": {"Ba": 24.9, "Zn": 8.4, "As": 7.7, "O": 14.2}}, "structure": {"cell": {"a": 5.017, "c": 23.464}, "sites": [["Ba", "3a", 0, 0, 0], ["Zn", "6c", 0, 0, 0.1715], ["As", "6c", 0, 0, 0.4252], ["O", "6c", 0, 0, 0.3544], ["O", "18f", -0.0034, 0.3466, 0.7815]], "relaxed_in": "r²SCAN", "starting_structure": "a calculated one from the Open Quantum Materials Database"}, "ground_state": {"method": "r²SCAN", "program": "our DFT code", "energy_above_hull_meV_per_atom": 13, "magnetic_order": "none"}, "notes_on_the_results": {"notes": ["The remaining notes are on the crystal's structure and ground state.", "The crystal lies 13 meV per atom above another structure of this formula, a measured one (COD 9004481) in space group P2_1/c."]}, "run_times": {"this_property": ["Our DFT code, r²SCAN single point with Bader charges (13 atoms, 256 k-points): 17 s on 4 vCPUs (AMD EPYC)."]}}